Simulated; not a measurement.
{"formula": "Ca2InAlS5", "space_group": "Cmc2_1", "property": "Pockels effect", "method": {"name": "r²SCAN perturbation theory for χ⁽²⁾, the Raman tensors, the Born charges and the vibrations at Γ, in a clamped cell at 0 K and at low optical frequency", "program": "The DFT code, with our own scripts for combining those by Veithen, Gonze and Ghosez's formula", "known_error": "In our tests on ten bulk crystals with gaps over 1.5 eV in r²SCAN, a main entry was typically 16% from the measured one and 0.6 to 1.3 times it, but three or four times off against films of AlN and GaN, and other entries were rougher."}, "notes": ["r is in Voigt's notation, with x, y and z along a, b and c. Symmetry gives the entries that aren't listed, and all change sign in the inverted crystal.", "Each largest value is over all polarisations of the light and directions of the field. The field's sense, which isn't given, is the one that makes r positive, and its parts' signs follow that.", "A field E changes the refractive index n by −n³rE/2.", "The remaining notes are on the crystal's structure and ground state.", "The gap in r²SCAN is typically 20 to 30% too narrow, by our tests."], "structure": {"cell": {"a": 3.785, "b": 17.015, "c": 12.076}, "sites": [["Ca", "4a", 0, 0.106, 0], ["Ca", "4a", 0, 0.1275, 0.3491], ["In", "4a", 0, 0.2147, 0.634], ["Al", "4a", 0, 0.4409, 0.2347], ["S", "4a", 0, 0.045, 0.6301], ["S", "4a", 0, 0.2824, 0.987], ["S", "4a", 0, 0.3127, 0.284], ["S", "4a", 0, 0.3609, 0.6675], ["S", "4a", 0, 0.4981, 0.8955]], "relaxed_in": "r²SCAN", "starting_structure": "a calculated one from the Alexandria database"}, "values": {"largest_r_pm_per_V": 2.6, "largest_n3r_pm_per_V": 33.6, "largest_n3r_over_the_permittivity_along_the_field_pm_per_V": 1.93, "of_the_largest_r": {"light_polarised": "along b", "field": "along c", "electrons_part_pm_per_V": -0.16, "ions_part_pm_per_V": 2.77, "clamped_permittivity_along_the_field": 17.4, "vibrations_that_give_most": [{"frequency_cm-1": 51, "part_pm_per_V": 1.65, "kinetic_energy": "44% on In, 35% on S and 15% on Ca"}, {"frequency_cm-1": 189, "part_pm_per_V": 0.68, "kinetic_energy": "58% on S and 32% on Ca"}]}, "r_pm_per_V": {"r23": 2.6, "r13": 1.31, "r33": 1.08, "r51": 0.26, "r42": -0.05}, "electrons_parts_pm_per_V": {"r23": -0.16, "r13": 0.47, "r33": 0.43, "r51": 0.49, "r42": -0.17}, "ions_parts_pm_per_V": {"r23": 2.77, "r13": 0.84, "r33": 0.65, "r51": -0.23, "r42": 0.12}, "refractive_indices_for_light_polarised": {"along a": 2.371, "along b": 2.345, "along c": 2.324}}, "ground_state": {"method": "r²SCAN", "program": "dft", "energy_above_hull_meV_per_atom": 37, "magnetic_order": "none"}, "notes_on_the_results": {"notes": ["The electrons' response keeps r²SCAN's own gap, which is about 2.6 eV on its k-mesh, though a mesh can miss the band edges. The cell is clamped, as above its acoustic resonances, so the part that a piezoelectric strain adds is left out.", "An assumed error of 0.06 eV/Å² in the force constants could change the largest r by about 0.27 pm/V.", "The product n³r is largest for about the same light and field as r.", "The ratio of n³r to the clamped permittivity along the field is largest for about the same light and field as r."]}, "run_times": {"this_property": ["r²SCAN DFPT Raman tensors and χ⁽²⁾ with their ground state (18 atoms, 24 k-points, 162-point k-mesh for the density and further k-points of its own for the field's response): 8.6 min on 16 vCPUs (Intel Xeon).", "r²SCAN DFPT Γ-point phonons, permittivity and Born charges with their ground state (18 atoms, 81 k-points, further k-points of its own for the field's response): 80 s on 16 vCPUs (AMD EPYC).", "Together these used 2.6 vCPU-hours."]}}